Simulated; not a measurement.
{"formula": "BaZrO3", "space_group": "Pm-3m", "property": "point defect", "of": {"defect": "interstitial Zr"}, "method": {"name": "DD-RSH-CAM supercell at one k-point, with the atoms held where r²SCAN left them after a search in PBEsol, and corrected for its size, with a higher spin's energy counted from its closed shell's by a second code", "program": "VASP 6.6.1, with our DFT code for the band gap and the permittivities, our DFT code for the energy of a higher spin against its closed shell, and pydefect 0.10.1 for the correction", "known_error": "This sort of defect wasn't checked systematically, but donors' levels deeper than 0.1 eV were 0.4 eV from measured ones on average, and anion vacancies' 0.2 eV. None of those checks against measurement had a state whose energy was counted from its closed shell's by a second code, as one is here."}, "notes": ["The remaining notes are on the crystal's structure and ground state.", "The gap in r²SCAN is typically 20 to 30% too narrow, by our tests."], "caution": "Some of these results are doubtful; see the notes after them.", "structure": {"cell": {"a": 4.205}, "sites": [["Ba", "1a", 0, 0, 0], ["Zr", "1b", 0.5, 0.5, 0.5], ["O", "3c", 0, 0.5, 0.5]], "relaxed_in": "r²SCAN", "starting_structure": "a measured one from the Crystallography Open Database"}, "values": {"host_band_gap_eV": 5.82, "stable_charges": [4, 2, 0, -1, -2], "transition_levels": [{"charges": "+4/+2", "above_valence_band_eV": 4.42, "below_conduction_band_eV": 1.39}, {"charges": "+2/0", "above_valence_band_eV": 4.87, "below_conduction_band_eV": 0.94}, {"charges": "0/-1", "above_valence_band_eV": 5.17, "below_conduction_band_eV": 0.64}, {"charges": "-1/-2", "above_valence_band_eV": 5.57, "below_conduction_band_eV": 0.25}]}, "ground_state": {"method": "r²SCAN", "program": "our DFT code", "energy_above_hull_meV_per_atom": 0, "magnetic_order": "none"}, "notes_on_the_results": {"notes": ["Charges from +4 to −2 were calculated, in a supercell of 60 atoms whose images lie 10.3 Å apart. There, at one mean-value k-point, away from Γ, VASP relaxed 19 defect structures with PBEsol, and then, with r²SCAN, the best at each charge that the defect held. A relaxation stops, often at its first step in the second functional, once it is predicted to gain under 4 meV more in the first or 8 meV in the second, and that gain is counted. One that runs out of steps may have up to 50 meV left. The size correction (after Kumagai and Oba) uses a static permittivity of 54.", "VASP then ran DD-RSH-CAM on seven of the defect's structures and on the perfect cell, with the atoms held. Those are the states that were stable in r²SCAN or might become so, and the hybrid hasn't tested any other charge. The valence-band top is the perfect cell's highest level, moved by r²SCAN's step from its k-point to the true top, and the gap of 5.8 eV is DD-RSH-CAM's by our DFT code. DD-RSH-CAM's share of exact exchange falls from 100% at short range to 22% at long range, which is the inverse of the crystal's electronic permittivity, and is half way between at 0.3 Å. Where a band edge is made of d levels whose shell isn't full, DD-RSH-CAM's gap can be far too wide: by 1 to 3 eV in the monoxides from MnO to NiO (Liu et al., 2020, J. Phys.: Condens. Matter 32, 015502). In our tests it is 0.7 eV too wide in TiO₂, whose shell is empty, and in LiCoO₂, whose cobalt has no moment, it is 6.5 eV where HSE06 gives 4.2.", "As the Fermi level rises through the gap, the defect's charge goes from +4 to +2, then 0, then −1, then −2. (+4/+2) lies 4.42 eV above the valence-band top and 1.39 eV below the conduction-band bottom. It takes more than one electron at once (negative U), and there the charge +3 lies 0.12 eV higher. (+2/0) lies 4.87 eV above the valence-band top and 0.94 eV below the conduction-band bottom. It takes more than one electron at once (negative U), and there the charge +1 lies 0.10 eV higher. (0/−1) lies 5.17 eV above the valence-band top and 0.64 eV below the conduction-band bottom. (−1/−2) lies 5.57 eV above the valence-band top and 0.25 eV below the conduction-band bottom.", "At a charge of +4, it has 5 O at 1.93 to 2.24 Å, and one Ba atom has moved 1.0 Å away from it. At a charge of +2, with two unpaired electrons and 55% of the atoms' spin on one Zr, it has 4 O at 2.08 to 2.11 Å, and 2 Ba atoms have moved 0.7 Å away from it. At a charge of 0, with two unpaired electrons and 68% of the atoms' spin on one Zr, it has 4 O at 2.20 to 2.28 Å, and 2 Ba atoms have moved 0.7 Å away from it. At a charge of −1, with three unpaired electrons and 63% of the atoms' spin on one Zr, it has 4 O at 2.29 Å and 2 Ba at 2.78 Å. At a charge of −2, it has 4 O at 2.33 Å and 2 Ba at 2.59 Å.", "Where a closed shell's last filled and first empty orbitals lay close in energy and were at least partly localised, our DFT code relaxed it in r²SCAN both without spin and as a triplet. For the charge of +2, where they lay 0.24 eV apart, the triplet was then relaxed in VASP too, and there it lies 0.08 eV lower than the closed shell, and so takes its place. So the spin at +2 is unsure in r²SCAN. Our DFT code then ran DD-RSH-CAM on both spins, each held at its own structure in r²SCAN. The higher spin's energy is VASP's for the closed shell plus our DFT code's difference, and its atoms' spins are our DFT code's, by Hirshfeld's partition. In DD-RSH-CAM the triplet at +2 is 0.06 eV lower than the closed shell, and takes its place. That is too near for DD-RSH-CAM to settle the spin. No state with opposed spins and no net moment was sought.", "Where Zr has a partly filled d or f shell, its levels are less sure, since its structures and spins are r²SCAN's, and a hybrid too can misplace such a shell. That near the conduction-band bottom, and at so high a charge, (−1/−2) may not lie in the gap at all, given the error of the correction for the cell's size.", "Each charge's spin was chosen in PBEsol, unless a triplet was run as above, and at a k-point that splits degenerate levels, so a higher one may be the true one. Only its likeliest places were calculated, so a lower one may have been missed. Only the nearest neighbours are listed, so longer bonds may be left out."]}, "run_times": {"this_property": ["Our DFT code, r²SCAN DFPT permittivity and Born charges with their ground state (5 atoms, 128 k-points, 128-point k-mesh for the density and further k-points of its own for the field's response): 9 s on 4 vCPUs (Intel Xeon).", "Our DFT code, RPA@r²SCAN dielectric matrix at one q-point with its ground state (5 atoms, 2×2×2 k-mesh, 667 empty bands, 150 eV screening cutoff): 4 s on 4 vCPUs (AMD EPYC).", "Our DFT code, DD-RSH-CAM single point (5 atoms, 5×5×5 k-mesh): 9 s on 16 vCPUs (AMD EPYC).", "Our DFT code, DD-RSH-CAM's screened stand-in single point with band energies (5 atoms, 5×5×5 k-mesh, bands at 1 k-point): 11 s on 16 vCPUs (AMD EPYC).", "Our DFT code, r²SCAN single point (5 atoms, 128 k-points): 2 s on 4 vCPUs (AMD EPYC).", "Our DFT code, HSE06 single point with band energies (5 atoms, 5×5×5 k-mesh, bands at 1 k-point): 8 s on 16 vCPUs (AMD EPYC).", "Our DFT code, r²SCAN single point with band energies (5 atoms, 256 k-points, bands at 4 k-points): 4 s on 4 vCPUs (AMD EPYC).", "Our DFT code, r²SCAN DFPT Γ-point phonons, permittivity and Born charges with their ground state (5 atoms, 128 k-points, 128-point k-mesh for the density and further k-points of its own for the field's response): 17 s on 4 vCPUs (AMD EPYC).", "pydefect, finite-size charge corrections, 30 runs: 2 to 3 s each on 4 vCPUs, summing to 65 s.", "Our DFT code, r²SCAN relaxation of a supercell's atoms, to compare its spins, 2 runs (61 atoms, 1 k-point): 2.0 min (3 steps) and 2.0 min (spin-polarised, 4 steps) on 4 vCPUs.", "Our DFT code, DD-RSH-CAM single point of a supercell, to compare its spins, 2 runs (61 atoms, 1 k-point): 3.8 min and 10 min (spin-polarised) on 4 vCPUs (Intel Xeon).", "Its runs, timed or not, include those on the perfect crystal, and the semilocal search for the defect's structures."]}}